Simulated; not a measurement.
{"formula": "Na3AgIn2", "space_group": "Fd-3m", "property": "electric field gradients and quadrupole couplings", "method": {"name": "r²SCAN", "program": "dft", "known_error": "In our tests on 74 crystals, 83 quadrupole couplings of various elements lay typically 10% from the measured ones, and within 25% four times in five, though small ones can be far off."}, "notes": ["The gradients are for atoms at rest. Vzz is the tensor's principal value of largest size. A coupling is the size of eQVzz/h, for the isotope's tabulated quadrupole moment Q (Stone, IAEA, INDC(NDS)-0833, 2021).", "Spin–orbit coupling is left out, which can move the gradients at and beside In. In our tests it moved some heavy elements' by next to nothing, and Bi's in Bi₂Se₃ by over half."], "caution": "Some of these results are doubtful; see the notes after them.", "values": {"sites": {"Na": {"Vzz_1e21_V_per_m2": 1.04, "asymmetry": 0.58, "isotope": "23Na", "quadrupole_coupling_size_MHz": 2.6, "highest_NQR_line_MHz": 1.37}, "Ag": {"Vzz_1e21_V_per_m2": -7.53, "asymmetry": 0.0}, "In": {"Vzz_1e21_V_per_m2": -0.37, "asymmetry": 0.0, "Vzz_axis": "along ⟨111⟩", "isotope": "115In", "quadrupole_coupling_size_MHz": 6.98, "highest_NQR_line_MHz": 1.16}}}, "structure": {"origin_choice": 2, "cell": {"a": 13.656}, "sites": [["Na", "48f", 0.42, 0.125, 0.125], ["Ag", "16c", 0, 0, 0], ["In", "32e", 0.2072, 0.2072, 0.2072]], "relaxed_in": "r²SCAN", "starting_structure": "a measured one from the Crystallography Open Database"}, "ground_state": {"method": "r²SCAN", "program": "dft", "energy_above_hull_meV_per_atom": 0, "magnetic_order": "none"}, "notes_on_the_results": {"notes": ["At In, a coarser mesh of k-points changes the gradient by 14%.", "Among the atoms of In, Vzz lies along 4 different directions.", "By Löwdin's projections, In's p orbital along the axis of Vzz holds 0.86 electrons, and the two across it 0.86 each on average. These counts move charge from anions to cations, so they compare only between sites with like neighbours, and to about 0.03 electron. In our tests an imbalance of under 0.2 electron followed the gradient poorly.", "At Na and Ag, a coarser mesh of k-points may change the gradient by up to a quarter, or by 0.04 × 10²¹ V/m² where it is small."]}, "run_times": {"this_property": ["r²SCAN single point with electric field gradients (24 atoms, 7×7×7 k-mesh): 20 s on 16 vCPUs (AMD EPYC).", "r²SCAN single point with electric field gradients (24 atoms, 5×5×5 k-mesh): 26 s on 4 vCPUs (AMD EPYC).", "r²SCAN single point (24 atoms, 5×5×5 k-mesh): 40 s on 4 vCPUs (AMD EPYC).", "Together these used 9.7 vCPU-minutes."]}}